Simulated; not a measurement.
{"property": "binding energies and charge levels of a defect pair", "host": "monoclinic HfO₂", "formula": "HfO2", "space_group": "P2_1/c", "defect": "Ca on a site of Hf next to Sc on a site of Hf", "symbol": "Ca_Hf–Sc_Hf", "method": "The defects' values and the gaps are calculated by DFT, and not measured. The main ones are the hybrid HSE06's, with PBE0's and r²SCAN's beside them where those were obtained. The program is the DFT code, a plane-wave PAW code, at 420 eV, with one mean-value k-point in each supercell. In every functional the cell is held at r²SCAN's lattice, and the host's sites and the distances between them are r²SCAN's. At each charge r²SCAN relaxed many starts in the small cell (sites, bonds made or broken, spins and random moves), and the best of those in the main cell. HSE06 then relaxed the best few at the charges that might be stable, with further starts where a carrier might settle on one atom. PBE0, whose gap is wider, relaxed HSE06's lowest states again. Charged cells have Kumagai and Oba's correction (Phys. Rev. B 89, 195205), by our own code, with the static permittivity. Band edges are the perfect crystal's in the same functional, a hybrid's from a coarse mesh plus r²SCAN's change to a fine one, and they aren't shifted to the measured gap. As a check of the size, r²SCAN's lowest structures were relaxed again in the large cell. There is no spin–orbit coupling, dispersion term or vibrational energy. Each run's spin is collinear and fixed. Open shells with no net spin were tried only on dangling bonds in a covalent crystal, or where some moments had turned over by themselves. Holes on separate anions were mostly tried only with parallel spins, so their net spin is undecided.", "known_error": "Against 60 measured levels of pairs, most of them in Si and none a deep one in an oxide, this method's HSE06 missed by 0.09 eV on average and by at most 0.42, so close levels or spins may be in the wrong order, and 14 of the 60 came out metastable or at or beyond a band's edge. Against 18 measured binding energies HSE06 missed by 0.21 eV on average and by at most 0.74, nearly always binding too strongly. Other functionals' values weren't checked against measurements. Levels in wide-gap oxides and nitrides are probably less sure, since they move with the share of exact exchange. The large cell moved about 95% of r²SCAN's levels and bindings by 0.09 eV or less, though it tends to move a layered host's further. Searching 61 defects again, with three times the random moves, found a lower state in HSE06 for 5 of them, by 0.2 to 0.5 eV, and at 7 of 183 stable charges.", "definitions": "The two parts are nearest neighbours of their kinds of site, and an interstitial lies beside its partner or on an atom beside it. A binding energy is the separate parts' energy less the pair's, so it's positive where they attract. At a fixed charge the parts share it in the cheapest way that their counted states allow, which may leave a hole (h⁺) or an electron (e⁻) to the crystal. At a given Fermi level each has its own stable charge, and electrons come and go at that level. A neutral defect is the lowest of its neutral state and its charged ones with their carriers given to the crystal, at the band's edge or self-trapped. Each charge has the lowest sites, shape and spin that were found for it, so a level may join states on unlike sites. Levels are thermodynamic. Stable charges, structures and unlabelled values are HSE06's. A level at or just beyond an edge is of a localised state, and may lie inside the real gap, above all where HSE06's is too narrow. Another functional's values are for the same charges, from its own valence band, and may lie outside its own gap. They're left out where no such state was obtained in it, or its lowest isn't counted. A state isn't counted if a carrier has over 30% of its weight spread on the far half of the atoms, so shallow, hydrogen-like levels are missing, and such a donor or acceptor shows as charged across the gap. Nor is one in which the host breaks down at an extreme charge, by joining its anions with more holes than the parts bring or by further atoms leaving their sites, though most that have a milder charge's shape do count, as do most pairs with v_O at +2. Such states weren't searched in full. A state's energy is its cell's less the perfect cell's, with its electrons exchanged at the valence band's top and no reservoir for its atoms. Its nearest atoms are in Å from its middle. An atom's moment is the spin in its share of the cell, which can be a neighbour's dangling bond's. A small v is a vacancy.", "notes_with_values_in_HSE06_unless_they_name_another_method": ["Some of these results are doubtful; see the notes after them."], "band_gap_eV": {"HSE06": 5.69, "PBE0": 6.45, "r2SCAN": 4.59}, "binding_energies": {"at_fixed_charge": [{"reaction": "Ca_Hf(0) + Sc_Hf(0) → Ca_Hf–Sc_Hf(0)", "binding_eV": {"HSE06": 0.84, "PBE0": 0.83}}, {"reaction": "Ca_Hf(0) + Sc_Hf(-1) → Ca_Hf–Sc_Hf(-1)", "binding_eV": {"HSE06": 0.47, "PBE0": 0.47, "r2SCAN": 0.49, "r2SCAN_in_the_large_cell": 0.47}}, {"reaction": "Ca_Hf(-2) + Sc_Hf(-1) → Ca_Hf–Sc_Hf(-3)", "binding_eV": {"HSE06": -0.34, "PBE0": -0.34, "r2SCAN": -0.34, "r2SCAN_in_the_large_cell": -0.34}}], "by_fermi_level_in_HSE06": [{"fermi_level": "the host's own trapped hole's", "reaction": "Ca_Hf(0) + Sc_Hf(+1) + e⁻ → Ca_Hf–Sc_Hf(0)", "doubt": "Undecided, since in HSE06 it would move by -1.7 eV with the rearranged states that aren't counted.", "binding_eV": {"HSE06": 0.67}}, {"fermi_level": "mid-gap", "reaction": "Ca_Hf(-2) + Sc_Hf(-1) → Ca_Hf–Sc_Hf(-3)", "binding_eV": {"HSE06": -0.34}}, {"fermi_level": "the conduction band's bottom", "reaction": "Ca_Hf(-2) + Sc_Hf(-1) → Ca_Hf–Sc_Hf(-3)", "binding_eV": {"HSE06": -0.34}}], "between_neutral_defects_in_HSE06": {"binding_eV": {"HSE06": 0.84}, "with_their_carriers_in_the_crystal": []}, "further_apart_in_r2SCAN": {"charge": -3, "about": "Some pairings beyond nearest neighbours, on the nearest pair's kinds of site, each relaxed once at its spin, with no search. A negative energy means that it's bound more strongly.", "pairings": [{"sites_apart_Å": 4.54, "energy_above_the_nearest_pair_eV": {"r2SCAN": -0.08}}]}}, "stable_charges_in_HSE06": [0, -1, -3], "charge_transition_levels": [{"transition": "(0/-1)", "above_valence_band_eV": {"HSE06": 0.92, "PBE0": 1.3, "r2SCAN": 0.25, "r2SCAN_in_the_large_cell": 0.26}, "below_conduction_band_in_HSE06_eV": 4.77}, {"transition": "(-1/-3)", "above_valence_band_eV": {"HSE06": 1.63, "PBE0": 2.01, "r2SCAN": 0.81, "r2SCAN_in_the_large_cell": 0.82}, "below_conduction_band_in_HSE06_eV": 4.06}], "levels_of_metastable_charges_between": [{"transition": "(-1/-2)", "above_valence_band_eV": {"HSE06": 1.87, "r2SCAN": 0.94}, "below_conduction_band_in_HSE06_eV": 3.81}, {"transition": "(-2/-3)", "above_valence_band_eV": {"HSE06": 1.38, "r2SCAN": 0.68}, "below_conduction_band_in_HSE06_eV": 4.31}], "parts_alone": {"Ca_Hf": {"stable_charges_in_HSE06": [0, -2], "charge_transition_levels": [{"transition": "(0/-2)", "above_valence_band_eV": {"HSE06": 1.22, "PBE0": 1.6, "r2SCAN": 0.4, "r2SCAN_in_the_large_cell": 0.41}, "below_conduction_band_in_HSE06_eV": 4.47}], "levels_of_metastable_charges_between": [{"transition": "(0/-1)", "above_valence_band_eV": {"HSE06": 1.55, "PBE0": 1.93, "r2SCAN": 0.52, "r2SCAN_in_the_large_cell": 0.55}, "below_conduction_band_in_HSE06_eV": 4.13}, {"transition": "(-1/-2)", "above_valence_band_eV": {"HSE06": 0.89, "PBE0": 1.27, "r2SCAN": 0.27, "r2SCAN_in_the_large_cell": 0.26}, "below_conduction_band_in_HSE06_eV": 4.8}]}, "Sc_Hf": {"stable_charges_in_HSE06": [1, 0, -1], "charge_transition_levels": [{"transition": "(+1/0)", "above_valence_band_eV": {"HSE06": 0.27, "PBE0": 0.65}, "below_conduction_band_in_HSE06_eV": 5.42}, {"transition": "(0/-1)", "above_valence_band_eV": {"HSE06": 0.56, "PBE0": 0.94}, "below_conduction_band_in_HSE06_eV": 5.13}]}}, "states": [{"method": "HSE06", "charge": 0, "stable_for_fermi_levels_eV": [0.0, 0.92], "net_spin_μB": 1, "structure": "One O lies between the sites, with 1 O at 1.32 Å, 1 Sc at 2.28 Å, 1 Ca at 2.35 Å and 1 Hf at 2.84 Å. One Ca lies on a 7-fold site of Hf, with 7 O at 2.15 to 2.44 Å. One Sc lies on a 7-fold site of Hf, with 7 O at 2.08 to 2.28 Å. A 3-fold site of O is empty, 1.17 Å from the O, 2.22 Å from the Ca and 2.23 Å from the Sc. Its largest moments, in μB, are 0.48 on O, 0.36 on O and 0.11 on O.", "energy_eV": {"HSE06": 27498.859}, "of_which_Kumagai_Oba_correction_eV": 0, "nearest_atoms": ["O -0.19 0.32 0.62", "Ca -1.40 -1.63 0.12", "Sc 1.74 1.21 -0.20", "O -0.22 -0.29 1.78", "O 3.18 2.30 -1.24", "O 0.42 2.68 0.47", "O 0.78 1.73 -2.03", "O 2.33 -0.32 1.17", "O -2.09 -3.03 -1.36", "O 2.75 2.23 1.41", "O 0.57 -2.49 0.52", "O 2.67 -0.39 -1.45", "O -2.51 -3.07 1.42", "O -2.35 -0.30 -1.51", "Hf -0.96 0.82 -2.56", "O -2.91 -0.25 1.30", "O 0.25 -0.77 -3.06", "Hf -1.89 0.83 2.84", "O -1.94 2.28 -1.24", "O -0.11 1.88 3.12"], "next_state_found": {"method": "HSE06", "higher_by_eV": {"HSE06": 0.11}, "net_spin_μB": 1, "structure": "One O lies between the sites, with 1 O at 1.31 Å, 1 Sc at 2.19 Å and 1 Ca at 2.74 Å. One Ca lies on a 7-fold site of Hf, with 7 O at 2.18 to 2.74 Å. One Sc lies 0.32 Å from a 7-fold site of Hf, with 7 O at 2.03 to 2.21 Å. A 3-fold site of O is empty, 1.22 Å from the O, 2.12 Å from the Ca and 2.29 Å from the Sc. Its largest moments, in μB, are 0.50 on O and 0.38 on O."}}, {"method": "HSE06", "charge": -1, "stable_for_fermi_levels_eV": [0.92, 1.63], "net_spin_μB": 0, "structure": "One O lies between the sites, with 1 O at 1.45 Å, 1 Sc at 2.13 Å, 1 Hf at 2.32 Å and 1 Ca at 2.49 Å. One Ca lies on a 7-fold site of Hf, with 7 O at 2.20 to 2.49 Å. One Sc lies on a 7-fold site of Hf, with 7 O at 2.07 to 2.24 Å. A 3-fold site of O is empty, 1.50 Å from the O, 2.01 Å from the Ca and 2.24 Å from the Sc.", "energy_eV": {"HSE06": 27499.779}, "of_which_Kumagai_Oba_correction_eV": 0.332, "nearest_atoms": ["O -0.34 0.23 0.83", "Ca 1.68 1.15 -0.30", "Sc -1.30 -1.53 0.11", "O -0.40 -0.70 1.93", "O 0.58 -2.39 0.32", "O -1.90 -2.88 -1.36", "O -2.31 -2.94 1.28", "O 0.51 2.89 0.37", "O -2.12 -0.29 -1.52", "O -2.85 -0.26 1.10", "O 2.46 -0.37 1.15", "O 0.87 1.84 -2.32", "Hf -0.83 0.89 -2.69", "Hf -1.66 0.86 2.63", "O 2.86 -0.41 -1.60", "O 2.89 2.32 1.35", "O 3.34 2.39 -1.43", "O 0.37 -0.72 -3.17", "O 0.07 1.90 2.98", "O -2.32 2.31 1.25", "O -1.82 2.34 -1.36"], "next_state_found": {"method": "HSE06", "higher_by_eV": {"HSE06": 0.12}, "net_spin_μB": 0, "structure": "One O lies between the sites, with 1 O at 1.44 Å, 2 Hf at 2.23 to 2.60 Å and 1 Ca at 2.27 Å. One Ca lies on a 7-fold site of Hf, with 7 O at 2.20 to 2.37 Å. One Sc lies on a 7-fold site of Hf, with 6 O at 2.04 to 2.25 Å. A 3-fold site of O is empty, 1.28 Å from the O, 2.14 Å from the Ca and 2.31 Å from the Sc."}}, {"method": "HSE06", "charge": -2, "stable_for_fermi_levels_eV": null, "net_spin_μB": 1, "structure": "One Ca lies on a 7-fold site of Hf, with 7 O at 2.19 to 2.42 Å. One Sc lies on a 7-fold site of Hf, with 7 O at 2.02 to 2.48 Å. Those two atoms are 3.96 Å apart. Its largest moments, in μB, are 0.62 on O and 0.34 on O.", "energy_eV": {"HSE06": 27501.652}, "of_which_Kumagai_Oba_correction_eV": 0.861}, {"method": "HSE06", "charge": -3, "stable_for_fermi_levels_eV": [1.63, 5.69], "net_spin_μB": 0, "structure": "One Ca lies on a 7-fold site of Hf, with 7 O at 2.19 to 2.41 Å. One Sc lies on a 7-fold site of Hf, with 7 O at 2.06 to 2.36 Å. Those two atoms are 3.97 Å apart.", "energy_eV": {"HSE06": 27503.033}, "of_which_Kumagai_Oba_correction_eV": 1.581, "nearest_atoms": ["Ca 0.21 -1.48 -1.31", "Sc -0.21 1.48 1.31", "O 1.53 0.41 1.60", "O 0.96 3.01 0.57", "O -1.00 0.12 -0.08", "O 0.54 2.15 3.23", "O 2.11 -0.43 -0.99", "O -1.81 2.61 2.30", "O 1.41 -3.18 -2.07", "O -0.51 0.04 -2.84", "O -1.33 -0.10 2.53", "O 1.00 -2.22 0.73", "O -1.47 -2.73 -0.23", "O -1.39 2.61 -0.39", "O -1.00 -2.64 -3.03"], "next_state_found": {"method": "HSE06", "higher_by_eV": {"HSE06": 0.07}, "net_spin_μB": 0, "structure": "One Ca lies on a 7-fold site of Hf, with 7 O at 2.19 to 2.42 Å. One Sc lies on a 7-fold site of Hf, with 7 O at 1.95 to 2.42 Å. Those two atoms are 3.85 Å apart."}}], "search": {"charges_tried": [-5, -4, -3, -2, -1, 0, 1, 2], "r2SCAN_relaxations_in_the_small_cell": 518, "r2SCAN_relaxations_in_the_main_cell": 48, "HSE06_relaxations": 50}, "host_crystal": {"lattice": "relaxed in r²SCAN", "primitive_cell_Å": ["5.1140 0.0000 -0.0063", "0.0000 5.1815 0.0000", "-0.8642 0.0000 5.2243"], "atoms_Å": ["Hf 0.8923 0.2168 1.5230", "Hf 3.3574 4.9648 3.6950", "Hf 3.7896 2.8075 1.0828", "Hf 0.4602 2.3740 4.1351", "O -0.1845 3.8465 2.7241", "O 4.4343 1.3350 2.4938", "O 4.0022 1.2557 5.1060", "O 0.2476 3.9258 0.1120", "O 1.6318 0.8613 3.4243", "O 2.6180 4.3202 1.7937", "O 2.1859 3.4521 4.4058", "O 2.0639 1.7294 0.8121"], "static_permittivity_in_r2SCAN_xx_yy_zz": [19.8, 18.3, 15.0], "supercells": {"small": {"atoms": 96, "nearest_image_Å": 10.6}, "main": {"atoms": 144, "nearest_image_Å": 12.4, "matrix": [[-1, 2, -1], [1, 2, 1], [2, -1, -1]], "k_point": [0.23, -0.23, -0.208]}, "large": {"atoms": 288, "nearest_image_Å": 15.9}}}, "notes_on_the_results": {"notes_with_values_in_HSE06_unless_they_name_another_method": ["Ca_Hf–Sc_Hf(0) has more of the host's atoms off their sites than at -3, so its further carriers may be held by the rearranged host as much as by the defect.", "Ca_Hf–Sc_Hf(-1) has more of the host's atoms off their sites than at -3, so its further carriers may be held by the rearranged host as much as by the defect.", "Ca_Hf–Sc_Hf(+1) has a state in which atoms of the host have joined or left their sites to take the further holes, which isn't counted. It would lie under the less positive charges for a Fermi level below 0.59 eV.", "Ca_Hf(0) has more of the host's atoms off their sites than at -2, so its further carriers may be held by the rearranged host as much as by the defect.", "Ca_Hf(+1) has a state in which atoms of the host have joined or left their sites to take the further holes, which isn't counted. It would lie under the less positive charges for a Fermi level below 0.74 eV.", "Ca_Hf(+2) has a state in which atoms of the host have joined or left their sites to take the further holes, which isn't counted. It would lie under the less positive charges for a Fermi level below 0.63 eV.", "Sc_Hf(+1) has a state in which atoms of the host have joined or left their sites to take the further holes, which isn't counted. It would lie under the less positive charges for a Fermi level below 0.90 eV. The state that is given lies 0.98 eV above it.", "Sc_Hf(+2) has a state in which atoms of the host have joined or left their sites to take the further holes, which isn't counted. It would lie under the less positive charges for a Fermi level below 0.68 eV.", "In HSE06 the host traps a hole by itself, 0.10 eV from the band's edge, so a further one that a defect holds no more than 0.05 eV deeper isn't counted."]}, "run_times": ["search of many r²SCAN relaxations, four at a time, in the small cell, 11 runs (96 atoms): 1,837 to 4,110 s each on 16 vCPUs (AMD EPYC, Intel Xeon).", "r²SCAN relaxation, in the main cell, 50 runs: 79 to 577 s each on 8 vCPUs (AMD EPYC, Intel Xeon).", "HSE06 band edges, in the primitive cell (12 atoms): 17 s on 32 vCPUs (AMD EPYC).", "r²SCAN band edges, in the primitive cell, 2 runs (12 atoms): 8 to 42 s each on 32 vCPUs (AMD EPYC).", "HSE06 relaxation, in the main cell, 51 runs: 7 to 41 s each on one H100.", "r²SCAN relaxation, in the large cell: 94 s on 32 vCPUs (AMD EPYC).", "r²SCAN relaxation, in the large cell, 5 runs: 7 to 19 s each on one H100.", "PBE0 relaxation, in the main cell, 6 runs: 6 to 18 s each on one H100.", "PBE0 band edges, in the primitive cell (12 atoms): 15 s on 32 vCPUs (AMD EPYC)."]}